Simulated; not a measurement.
{"formula": "Pb2HoAl3O8", "space_group": "Pn-3m", "property": "effective masses", "method": {"name": "r²SCAN without spin–orbit coupling or phonons, as the bare bands' conductivity masses, averaged over each edge's carriers at 300 K", "program": "Our DFT code and BoltzTraP2 26.3.1"}, "notes": ["The distance to the next band is the least at one k-point, among the states within 0.1 eV of the edge.", "Spin–orbit coupling on its heavy atoms can change the masses markedly.", "Real 4f levels, which are left out, can lie within the gap, and then take the place of a band edge.", "The remaining notes are on the crystal's structure and ground state.", "Ho is calculated as trivalent, with its 4f electrons held in the core, so their moment and levels are left out. Its PAW file is pslibrary's, regenerated with an added f projector that was set by agreement with VASP.", "The gap in r²SCAN is usually too narrow, but the 4f levels that are left out, above all Pr's and Tb's, can really lie inside a wide gap, and make the real one narrower still.", "With spin–orbit coupling a gap in r²SCAN is usually too narrow, so it needn't be nearer the real one than the gap without.", "The ground state's values with spin–orbit coupling are our DFT code's without it, plus the changes that VASP finds in r²SCAN, since our DFT code can't add it with our PAW files that hold 4f electrons in the core."], "caution": "Some of these results are doubtful; see the notes after them.", "structure": {"origin_choice": 2, "cell": {"a": 9.429}, "sites": [["Pb", "8e", 0.3841, 0.3841, 0.3841], ["Ho", "4b", 0, 0, 0], ["Al", "12f", 0.5, 0.25, 0.75], ["O", "8e", 0.1375, 0.1375, 0.1375], ["O", "24k", 0.0908, 0.0908, 0.7654]], "relaxed_in": "r²SCAN", "starting_structure": "a measured one from the Crystallography Open Database"}, "values": {"electron_mass_mₑ": 0.75, "electron_density_of_states_mass_mₑ": 1.6, "effective_density_of_conduction_states_at_300_K_per_cm3": 5.3e+19, "conduction_bottom_at": "R", "distance_to_the_next_conduction_band_eV": 0.0, "hole_mass_mₑ": 3.0, "hole_density_of_states_mass_mₑ": 6.5, "effective_density_of_valence_states_at_300_K_per_cm3": 4.2e+20, "valence_top_at": "Γ", "distance_to_the_next_valence_band_eV": 0.0}, "ground_state": {"method": "r²SCAN", "program": "our DFT code", "energy_above_hull_meV_per_atom": 43, "magnetic_order_without_4f_moments": "none"}, "notes_on_the_results": {"notes": ["Three bands meet at the conduction bottom, to within 5 meV.", "Three bands meet at the valence top, to within 5 meV.", "The remaining notes are on the crystal's structure and ground state.", "The ground state's band edges weren't searched for again with spin–orbit coupling, so its gap with that may be too wide."], "on_the_method": {"known_error": "We have no test on bands as narrow as its holes', whose masses depend strongly on the functional, and whose real carriers often hop as small polarons."}}, "run_times": {"this_property": ["Our DFT code, r²SCAN single point with band energies, 6 runs (56 atoms, 3×3×3 k-mesh): from 8 s (bands at 8 k-points) to 2.1 min (bands at 320 k-points) on 16 vCPUs (AMD EPYC), summing to 5.8 min.", "BoltzTraP2, band interpolation and Boltzmann transport (56 atoms, 11 bands, 177 irreducible k-points): 5 s on 4 vCPUs (AMD EPYC).", "Together these used 93 vCPU-minutes."]}}